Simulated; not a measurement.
{"formula": "Sr2Ta2O7", "space_group": "Cmcm", "property": "point defect", "of": {"defect": "O vacancy", "site": ["O", "8f", 0, 0.2063, 0.0119]}, "method": {"name": "r²SCAN supercell at one k-point, searched from several starting structures in PBEsol, corrected for its size, and set against HSE06's band edges", "program": "VASP 6.6.1, with our DFT code for the band edges and the permittivity, and pydefect 0.10.1 for the correction", "known_error": "Seven anion vacancies' levels were 0.6 eV from measured ones on average; formation energies were 0.5 eV off for Schottky and Frenkel pairs, nearly all in halides, and a like calculation of neutral oxygen vacancies was 0.8 eV off."}, "notes": ["In such a compound of Ta, HSE06's gap may be too wide as well as too narrow, and the levels' depths err with it. The edges' error also passes into the formation energies of charged states, and of those with a shallow or localised carrier.", "The remaining notes are on the crystal's structure and ground state.", "In a wide-gap oxide of Ti, V, Nb, Ta, Mo or W, the gap in r²SCAN is typically 0 to 15% below the measured edge of absorption, by our tests."], "caution": "Some of these results are doubtful; see the notes after them.", "values": {"host_band_gap_eV": 4.43, "stable_charges": [2, 1, 0], "further_charges_may_be_stable": true, "transition_levels": [{"charges": "+2/+1", "above_valence_band_eV": 3.82, "below_conduction_band_eV": 0.61, "kind": "electron localised at the defect"}, {"charges": "+1/0", "above_valence_band_eV": null, "below_conduction_band_eV": null}], "formation_energy_with_fermi_level_at_valence_band_top_eV": {"+2": -6.55, "+1": -2.72, "0": null}, "formation_energy_with_fermi_level_in_mid_gap_eV": -2.11, "growth_for_these_energies": {"favours_the_defect": "most", "chemical_potentials_from_elements_at_0_K_eV": {"O": -4.68}, "in_equilibrium_with": ["elemental Ta", "solid Sr₅Ta₄O₁₅ from the Materials Project"]}, "opposite_growth": {"chemical_potentials_from_elements_at_0_K_eV": {"O": -1.1}, "in_equilibrium_with": ["O₂ gas at 1000 K and 1 bar"], "adds_to_formation_energy_eV": 3.58}, "unpaired_electrons": {"+2": 0, "+1": 1}, "capture_of_a_carrier": {"charge_before": 1, "captures": "hole", "zero_phonon_line_eV": 3.82, "relaxation_energy_eV": 1.36, "mean_phonon_energy_meV": 61, "huang_rhys_factor": 22.3, "classical_barrier_to_nonradiative_capture_eV": 1.11, "emission_peak_if_radiative_eV": 2.46, "emission_width_at_300_K_eV": 0.75}}, "structure": {"cell": {"a": 3.958, "b": 27.316, "c": 5.702}, "sites": [["Sr", "4c", 0, 0.2865, 0.25], ["Sr", "4c", 0, 0.5533, 0.25], ["Ta", "4c", 0, 0.1597, 0.25], ["Ta", "4c", 0, 0.945, 0.25], ["O", "4a", 0, 0, 0], ["O", "4c", 0, 0.453, 0.25], ["O", "4c", 0, 0.6493, 0.25], ["O", "8f", 0, 0.0992, 0.0079], ["O", "8f", 0, 0.2063, 0.0119]], "relaxed_in": "r²SCAN", "starting_structure": "a calculated one from the Materials Project"}, "ground_state": {"method": "r²SCAN", "program": "our DFT code", "energy_above_hull_meV_per_atom": 0, "magnetic_order": "none"}, "notes_on_the_results": {"notes": ["The perfect crystal gains by a distortion that a defect or a carrier set off in another calculation, so it is probably unstable at 0 K, and these numbers are for the undistorted form.", "Charges from +2 to 0 were calculated, in a supercell of 88 atoms whose images lie 9.8 Å apart. There, at one mean-value k-point, away from Γ, VASP relaxed seven defect structures with PBEsol, and then, with r²SCAN, the best at each charge that the defect held. A relaxation stops, often at its first step in the second functional, once it is predicted to gain under 4 meV more in the first or 8 meV in the second, and that gain is counted. One that runs out of steps may have up to 50 meV left. The size correction (after Kumagai and Oba) uses a static permittivity taken as 19 to 151 by axis. In our DFT code's perturbation theory with r²SCAN a polar vibration is too near zero in frequency to fix the permittivity, and that vibration is taken as real and very soft. Of three sites it is on the one that is lowest at a charge of +2, by 0.58 and 0.64 eV in PBEsol. Its other charges were started only there, and on another site its levels may differ. Of the five sites that O has, only three were calculated.", "Aligned by the mean electrostatic potential, HSE06's valence-band top lies 0.72 eV below r²SCAN's, and its conduction-band bottom 0.26 eV above r²SCAN's, whose gap is 3.46 eV with the supercell's settings. These values leave out spin–orbit coupling, which narrows the ground state's gap by 0.05 eV. Unless it is said below, a deep level stays put while those edges move, so its depth changes by that edge's shift.", "At the level (+2/+1) the electron is localised on a single Ta (one with 5 O neighbours). Its energy is taken from the orbital that it fills, in the distorted cell with that orbital empty, since r²SCAN would spread it out, and moves with the conduction-band bottom from r²SCAN to HSE06. The level (+1/0) isn't given: a further electron may well be held like the one before it, but this method can't show how deeply. It isn't known whether the defect can turn negative.", "At a charge of +2, its nearest Ta (at first 1.86 Å away) moves about 0.3 Å outwards. At a charge of +1 the defect has the localised electron. 60% of its orbital is on one Ta, with 8% on one O nearby. The Ta's 5 bonds to O, of 1.85 to 2.04 Å, change by between −0.03 and +0.15 Å. The Ta moves 0.20 Å relative to those neighbours.", "At a charge of +1 the defect can capture a hole from the valence-band top, which frees 3.82 eV. The atoms then move, by 3.8 amu^½ Å in mass-weighted distance, and give 1.36 eV to phonons, so the emission peaks at 2.46 eV. Of that relaxation, 0.42 eV is the correction for the cell's size, mostly for the ions' polarisation beyond it. The motion and its forces are only those within the cell. By the forces that set off that motion, the phonons' mean energy is 61 meV, and so the Huang–Rhys factor is 22. That makes the band 0.68 eV wide at half its height in the cold, and 0.75 eV at 300 K. The two states' parabolas cross 1.1 eV up, which is the classical barrier to capture without light. Any error in HSE06's gap passes into these energies. Stiff modes rule the phonons' mean energy, so the Huang–Rhys factor is a lower bound. In our tests in GaN, this method's emission peaks were 0.15 to 0.9 eV too low.", "These further numbers aren't settled. By r²SCAN's own states, at +2, +1 and 0, without the trapped one, (+1/0) lies 0.13 eV below the conduction-band bottom.", "Whether the perfect crystal traps an electron as deeply isn't known.", "These numbers aren't settled, and are only for information. With the Fermi level at the valence-band top, the formation energy came out at 1.71 eV or less at a charge of 0. A bound isn't a run's energy, but that of the next charge with a weakly bound carrier added.", "O₂ is taken as no richer than at 1000 K and 1 bar, and all else is at 0 K. With the Fermi level less than 3.27 eV above the valence-band top its energy is below zero, so it would form until it had pushed the Fermi level back."]}, "run_times": {"this_property": ["Our DFT code, r²SCAN single point (22 atoms, 40 k-points): 14 s on 4 vCPUs (Intel Xeon 6975P-C).", "Our DFT code, HSE06 single point with band energies (22 atoms, 36 k-points, bands at 4 k-points): 1.8 min on 16 vCPUs (Intel Xeon).", "Our DFT code, r²SCAN single point with band energies (22 atoms, 100 k-points, bands at 4 k-points): 21 s on 4 vCPUs (Intel Xeon 6975P-C).", "Our DFT code, r²SCAN DFPT Γ-point phonons, permittivity and Born charges with their ground state (22 atoms, 40 k-points, further k-points of its own for the field's response): 70 s on 16 vCPUs (AMD EPYC).", "Our DFT code, r²SCAN DFPT Γ-point phonons with their ground state (22 atoms, 189 k-points): 1.9 min on 16 vCPUs (AMD EPYC).", "pydefect, finite-size charge corrections, 11 runs: 2 to 5 s each on 4 vCPUs, summing to 32 s.", "Its runs, timed or not, include those on the perfect crystal, and any on an element, but not those behind its hull of competing phases."]}}